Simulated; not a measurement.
{"formula": "BaCaHgSb2", "space_group": "Cmc2_1", "property": "Bader charges", "method": {"name": "r²SCAN+rVV10, with Bader's analysis of the density", "program": "our DFT code", "known_error": "In our tests on over 100 crystals, our DFT code's and VASP's mean charges of an element differed by 0.01 e in the median, and by about 0.3 e at most, in perchlorates, where our DFT code's match a calculation with all the electrons."}, "notes": ["Sites are numbered by element in the order of the structure's list, and are given only where an element's atoms differ by 0.05 e or more.", "A Bader charge is not an oxidation state: in a salt it's usually smaller, and in an alloy it also counts how the atoms share the space.", "Our own script averages the atoms' charges, and gives any maximum of the density on a bond between two like atoms of a non-metal or metalloid to those atoms.", "The values leave out spin–orbit coupling.", "The remaining notes are on the crystal's structure and ground state.", "The ground state's two gaps alone don't show whether spin–orbit coupling has inverted the bands.", "With spin–orbit coupling a gap in r²SCAN+rVV10 is usually too narrow, unless the bands are inverted, so it needn't be nearer the real one than the gap without."], "caution": "The crystal's structure or ground state is in some doubt; see the notes after the results.", "structure": {"cell": {"a": 4.717, "b": 18.631, "c": 7.409}, "sites": [["Ba", "4a", 0, 0.1978, 0], ["Ca", "4a", 0, 0.0182, 0.307], ["Hg", "4a", 0, 0.4035, 0.1466], ["Sb", "4a", 0, 0.1658, 0.5167], ["Sb", "4a", 0, 0.4406, 0.5311]], "relaxed_in": "r²SCAN+rVV10", "starting_structure": "a calculated one from the Open Quantum Materials Database"}, "values": {"mean_charges_e": {"Ba": 1.32, "Ca": 1.4, "Hg": -0.39, "Sb": -1.16}, "charges_of_unlike_sites_e": {"Sb1": -1.05, "Sb2": -1.27}, "mean_basin_volumes_Å3": {"Ba": 30.2, "Ca": 15.0, "Hg": 29.7, "Sb": 44.0}}, "ground_state": {"method": "r²SCAN+rVV10", "program": "our DFT code", "energy_above_hull_meV_per_atom": 0, "magnetic_order": "none"}, "notes_on_the_results": {"notes": ["The remaining notes are on the crystal's structure and ground state.", "In r²SCAN+rVV10, a gap as narrow as this crystal's is often half the real one, or less."]}, "run_times": {"this_property": ["Our DFT code, r²SCAN+rVV10 single point with Bader charges (10 atoms, 120 k-points): 34 s on 4 vCPUs (AMD EPYC)."]}}